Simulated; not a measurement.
{"series": "Ions by the loss of O from MoO2ClX, in the gas", "what_changes": "the ligand X", "about": "These values are gathered from the members' own records, and the series may have further members that aren't given here. A pair of members is compared in the methods that have both. The methods disagree on it if two put it in opposite orders, each by more than any stated margin, and it's otherwise too close to tell if one is within that margin. Signs are counted likewise. A percentage is null where the mean size is within the margin. Agreement between methods doesn't show that they're right.", "quantities": [{"quantity": "the threshold at 0 K of dissociative attachment, with the electron on what is lost, in eV", "methods_and_checks": ["A threshold is the least energy that an electron has to bring for the parts at rest, with no barrier or resonance calculated, and a negative one means that the step gives out energy. Single points in PySCF, in a triple-zeta basis with diffuse functions (quadruple zeta for CCSD(T)), on ωB97X-D3(BJ) structures, with a shared spin–orbit shift and, unless the value is vertical, zero-point energy. A member may never have been made. Each ion has the lowest form that any start reached. Other isomers weren't searched for, and may lie lower. Thresholds of attachment aren't checked against measurements."], "members": [{"member": "e⁻ + MoO2HCl → Mo(O)HCl + O⁻ (X = H)", "note": "ωB97M-V is 0.45 eV from CCSD(T) for this value, so the main value is unsure. CCSD(T) is unsure, since its triples move it by 0.64 eV for this value.", "ωB97M-V": 4.56, "PBE0-D3(BJ)": 4.7, "r²SCAN-D4": 5.07, "B2GP-PLYP-D3(BJ)": 5.22, "CCSD(T)": 5.01}, {"member": "e⁻ + MoO2MeCl → Mo(O)MeCl + O⁻ (X = Me)", "note": "ωB97M-V is 0.45 eV from CCSD(T) for this value, so the main value is unsure. CCSD(T) is unsure, since its triples move it by 0.64 eV for this value.", "ωB97M-V": 4.69, "PBE0-D3(BJ)": 4.84, "r²SCAN-D4": 5.22, "B2GP-PLYP-D3(BJ)": 5.35, "CCSD(T)": 5.14}, {"member": "e⁻ + MoO2EtCl → Mo(O)EtCl + O⁻ (X = Et)", "note": "Mo(O)EtCl has 1 further Mo–C contact at a bonding distance (2.31 Å) and 1 further Mo–H contact at a bonding distance (1.81 Å). The methods disagree on the spin of Mo(O)EtCl: the triplet is lower in PBE0-D3(BJ) and r²SCAN-D4, by up to 0.09 eV. The relaxed Mo(O)EtCl is taken as the singlet in every method. ωB97M-V is 0.42 eV from CCSD(T) for this value, so the main value is unsure.", "ωB97M-V": 4.7, "PBE0-D3(BJ)": 4.98, "r²SCAN-D4": 5.34, "B2GP-PLYP-D3(BJ)": 5.34, "CCSD(T)": 5.12}, {"member": "e⁻ + MoO2FCl → MoOFCl + O⁻ (X = F)", "note": "ωB97M-V is 0.47 eV from CCSD(T) for this value, so the main value is unsure. CCSD(T) is unsure, since its triples move it by 0.67 eV for this value.", "ωB97M-V": 4.42, "PBE0-D3(BJ)": 4.61, "r²SCAN-D4": 5.03, "B2GP-PLYP-D3(BJ)": 5.12, "CCSD(T)": 4.89}, {"member": "e⁻ + MoO2ClBr → MoOClBr + O⁻ (X = Br)", "note": "ωB97M-V is 0.51 eV from CCSD(T) for this value, so the main value is unsure. CCSD(T) is unsure, since its triples move it by 0.69 eV for this value.", "ωB97M-V": 4.26, "PBE0-D3(BJ)": 4.48, "r²SCAN-D4": 4.9, "B2GP-PLYP-D3(BJ)": 5.03, "CCSD(T)": 4.76}, {"member": "e⁻ + MoO2ClI → MoOClI + O⁻ (X = I)", "note": "ωB97M-V is 0.52 eV from CCSD(T) for this value, so the main value is unsure. CCSD(T) is unsure, since its triples move it by 0.69 eV for this value.", "ωB97M-V": 4.23, "PBE0-D3(BJ)": 4.46, "r²SCAN-D4": 4.87, "B2GP-PLYP-D3(BJ)": 5.03, "CCSD(T)": 4.75}, {"member": "e⁻ + MoO2Cl(NH2) → MoOCl(NH2) + O⁻ (X = NH2, amido)", "note": "ωB97M-V is 0.47 eV from CCSD(T) for this value, so the main value is unsure. CCSD(T) is unsure, since its triples move it by 0.64 eV for this value. Its own record has more doubts.", "ωB97M-V": 4.7, "PBE0-D3(BJ)": 4.89, "r²SCAN-D4": 5.28, "B2GP-PLYP-D3(BJ)": 5.39, "CCSD(T)": 5.17}, {"member": "e⁻ + MoO2Cl(NMe2) → MoOCl(NMe2) + O⁻ (X = NMe2, dimethylamido)", "note": "ωB97M-V is 0.48 eV from CCSD(T) for this value, so the main value is unsure. CCSD(T) is unsure, since its triples move it by 0.64 eV for this value. Its own record has more doubts.", "ωB97M-V": 4.81, "PBE0-D3(BJ)": 4.99, "r²SCAN-D4": 5.35, "B2GP-PLYP-D3(BJ)": 5.52, "CCSD(T)": 5.3}, {"member": "e⁻ + MoO2Cl(NEtMe) → MoOCl(NEtMe) + O⁻ (X = NEtMe, ethylmethylamido)", "note": "The singlet of MoOCl(NEtMe) lies too close to its triplet to be sure of its spin.", "ωB97M-V": 4.79, "PBE0-D3(BJ)": 4.96, "r²SCAN-D4": 5.31, "B2GP-PLYP-D3(BJ)": 5.5}, {"member": "e⁻ + MoO2Cl(NEt2) → MoOCl(NEt2) + O⁻ (X = NEt2, diethylamido)", "note": "The singlet of MoOCl(NEt2) lies too close to its triplet to be sure of its spin.", "ωB97M-V": 4.8, "PBE0-D3(BJ)": 4.97, "r²SCAN-D4": 5.33, "B2GP-PLYP-D3(BJ)": 5.52}, {"member": "e⁻ + MoO2Cl(OH) → MoOCl(OH) + O⁻ (X = OH, hydroxo)", "note": "ωB97M-V is 0.47 eV from CCSD(T) for this value, so the main value is unsure. CCSD(T) is unsure, since its triples move it by 0.65 eV for this value.", "ωB97M-V": 4.51, "PBE0-D3(BJ)": 4.71, "r²SCAN-D4": 5.12, "B2GP-PLYP-D3(BJ)": 5.2, "CCSD(T)": 4.98}, {"member": "e⁻ + MoO2Cl(OMe) → MoOCl(OMe) + O⁻ (X = OMe, methoxo)", "note": "ωB97M-V is 0.47 eV from CCSD(T) for this value, so the main value is unsure. CCSD(T) is unsure, since its triples move it by 0.65 eV for this value.", "ωB97M-V": 4.56, "PBE0-D3(BJ)": 4.75, "r²SCAN-D4": 5.15, "B2GP-PLYP-D3(BJ)": 5.26, "CCSD(T)": 5.04}, {"member": "e⁻ + MoO2Cl(OEt) → MoOCl(OEt) + O⁻ (X = OEt, ethoxo)", "note": "ωB97M-V is 0.47 eV from CCSD(T) for this value, so the main value is unsure. CCSD(T) is unsure, since its triples move it by 0.66 eV for this value.", "ωB97M-V": 4.57, "PBE0-D3(BJ)": 4.75, "r²SCAN-D4": 5.15, "B2GP-PLYP-D3(BJ)": 5.26, "CCSD(T)": 5.04}, {"member": "e⁻ + MoO2Cl(OiPr) → MoOCl(OiPr) + O⁻ (X = OiPr, isopropoxo)", "ωB97M-V": 4.59, "PBE0-D3(BJ)": 4.77, "r²SCAN-D4": 5.17, "B2GP-PLYP-D3(BJ)": 5.28}, {"member": "e⁻ + MoO2Cl(OtBu) → MoOCl(OtBu) + O⁻ (X = OtBu, tert-butoxo)", "ωB97M-V": 4.6, "PBE0-D3(BJ)": 4.79, "r²SCAN-D4": 5.18, "B2GP-PLYP-D3(BJ)": 5.3}], "agreement": {"margin": 0.05, "all methods": {"on_each_member's_sign": {"agree": 15, "disagree": 0}, "on_each_pair's_order": {"agree": 75, "disagree": 0, "too_close_to_tell": 30}}, "PBE0-D3(BJ) against ωB97M-V": {"on_each_member's_sign": {"agree": 15, "disagree": 0}, "on_each_pair's_order": {"agree": 81, "disagree": 0, "too_close_to_tell": 24}, "mean_difference": 0.191, "mean_absolute_difference_as_percent_of_the_mean_size": 4.2, "mean_absolute_difference_in_changes_between_members_as_percent_of_their_mean_size": 17.8}, "r²SCAN-D4 against ωB97M-V": {"on_each_member's_sign": {"agree": 15, "disagree": 0}, "on_each_pair's_order": {"agree": 76, "disagree": 0, "too_close_to_tell": 29}, "mean_difference": 0.579, "mean_absolute_difference_as_percent_of_the_mean_size": 12.6, "mean_absolute_difference_in_changes_between_members_as_percent_of_their_mean_size": 25.7}, "B2GP-PLYP-D3(BJ) against ωB97M-V": {"on_each_member's_sign": {"agree": 15, "disagree": 0}, "on_each_pair's_order": {"agree": 84, "disagree": 0, "too_close_to_tell": 21}, "mean_difference": 0.702, "mean_absolute_difference_as_percent_of_the_mean_size": 15.3, "mean_absolute_difference_in_changes_between_members_as_percent_of_their_mean_size": 21.2}, "CCSD(T) against ωB97M-V": {"on_each_member's_sign": {"agree": 11, "disagree": 0}, "on_each_pair's_order": {"agree": 46, "disagree": 0, "too_close_to_tell": 9}, "mean_difference": 0.472, "mean_absolute_difference_as_percent_of_the_mean_size": 10.4, "mean_absolute_difference_in_changes_between_members_as_percent_of_their_mean_size": 14.3}}}, {"quantity": "the threshold at 0 K of dissociative ionisation, in eV", "methods_and_checks": ["A threshold is the least energy that an electron has to bring for the parts at rest, with no barrier or resonance calculated, and a negative one means that the step gives out energy. Single points in PySCF, in a triple-zeta basis with diffuse functions (quadruple zeta for CCSD(T)), on ωB97X-D3(BJ) structures, with a shared spin–orbit shift and, unless the value is vertical, zero-point energy. A member may never have been made. Each ion has the lowest form that any start reached. Other isomers weren't searched for, and may lie lower. The check that follows covers only the members that are marked as within it. On 16 measured thresholds of dissociative ionisation (of halomethanes, three hydrides and three carbonyls), ωB97M-V is off by a mean of 0.25 eV (2.1%), which passes the limit of 3% that was set beforehand, as do its trends."], "members": [{"member": "e⁻ + MoO2HCl → Mo(O)HCl⁺ (rearranged) + O + 2 e⁻ (X = H)", "note": "Mo(O)HCl⁺ has 1 stretched or broken Mo–H bond (2.65 Å) and 1 new O–H contact at a bonding distance (0.97 Å). So this value isn't comparable with an intact ion's. ωB97M-V is 0.58 eV from CCSD(T) for this value, so the main value is unsure. CCSD(T) is unsure, since its triples move it by 1.10 eV for this value.", "ωB97M-V": 14.5, "PBE0-D3(BJ)": 14.48, "r²SCAN-D4": 15.09, "B2GP-PLYP-D3(BJ)": 15.32, "CCSD(T)": 15.08}, {"member": "e⁻ + MoO2MeCl → Mo(O)MeCl⁺ + O + 2 e⁻ (X = Me)", "ωB97M-V": 14.63, "PBE0-D3(BJ)": 14.59, "r²SCAN-D4": 14.91, "B2GP-PLYP-D3(BJ)": 14.95, "CCSD(T)": 14.92}, {"member": "e⁻ + MoO2EtCl → Mo(O)EtCl⁺ + O + 2 e⁻ (X = Et)", "ωB97M-V": 13.78, "PBE0-D3(BJ)": 13.74, "r²SCAN-D4": 14.08, "B2GP-PLYP-D3(BJ)": 14.12, "CCSD(T)": 14.06}, {"member": "e⁻ + MoO2FCl → MoOFCl⁺ + O + 2 e⁻ (X = F)", "ωB97M-V": 15.37, "PBE0-D3(BJ)": 15.37, "r²SCAN-D4": 15.67, "B2GP-PLYP-D3(BJ)": 15.72, "CCSD(T)": 15.66}, {"member": "e⁻ + MoO2ClBr → MoOClBr⁺ + O + 2 e⁻ (X = Br)", "ωB97M-V": 14.97, "PBE0-D3(BJ)": 14.92, "r²SCAN-D4": 15.23, "B2GP-PLYP-D3(BJ)": 15.27, "CCSD(T)": 15.23}, {"member": "e⁻ + MoO2ClI → MoOClI⁺ + O + 2 e⁻ (X = I)", "ωB97M-V": 14.78, "PBE0-D3(BJ)": 14.7, "r²SCAN-D4": 15.01, "B2GP-PLYP-D3(BJ)": 15.03, "CCSD(T)": 14.97}, {"member": "e⁻ + MoO2Cl(NH2) → MoOCl(NH2)⁺ + O + 2 e⁻ (X = NH2, amido)", "ωB97M-V": 14.34, "PBE0-D3(BJ)": 14.32, "r²SCAN-D4": 14.63, "B2GP-PLYP-D3(BJ)": 14.66, "CCSD(T)": 14.54}, {"member": "e⁻ + MoO2Cl(NMe2) → MoOCl(NMe2)⁺ + O + 2 e⁻ (X = NMe2, dimethylamido)", "note": "In the reference determinant of B2GP-PLYP-D3(BJ), MoOCl(NMe2)⁺ is a mixture of spins (⟨S²⟩ is 1.09, against 0.75 for a pure doublet), which makes B2GP-PLYP-D3(BJ) less sure.", "ωB97M-V": 13.77, "PBE0-D3(BJ)": 13.73, "r²SCAN-D4": 14.02, "B2GP-PLYP-D3(BJ)": 14.31, "CCSD(T)": 13.96}, {"member": "e⁻ + MoO2Cl(NEtMe) → MoOCl(NEtMe)⁺ + O + 2 e⁻ (X = NEtMe, ethylmethylamido)", "note": "In the reference determinant of B2GP-PLYP-D3(BJ), MoOCl(NEtMe)⁺ is a mixture of spins (⟨S²⟩ is 1.13, against 0.75 for a pure doublet), which makes B2GP-PLYP-D3(BJ) less sure.", "ωB97M-V": 13.68, "PBE0-D3(BJ)": 13.63, "r²SCAN-D4": 13.91, "B2GP-PLYP-D3(BJ)": 14.26}, {"member": "e⁻ + MoO2Cl(NEt2) → MoOCl(NEt2)⁺ + O + 2 e⁻ (X = NEt2, diethylamido)", "note": "In the reference determinant of B2GP-PLYP-D3(BJ), MoOCl(NEt2)⁺ is a mixture of spins (⟨S²⟩ is 1.09, against 0.75 for a pure doublet), which makes B2GP-PLYP-D3(BJ) less sure.", "ωB97M-V": 13.63, "PBE0-D3(BJ)": 13.56, "r²SCAN-D4": 13.85, "B2GP-PLYP-D3(BJ)": 14.17}, {"member": "e⁻ + MoO2Cl(OH) → MoOCl(OH)⁺ + O + 2 e⁻ (X = OH, hydroxo)", "ωB97M-V": 14.71, "PBE0-D3(BJ)": 14.7, "r²SCAN-D4": 15.02, "B2GP-PLYP-D3(BJ)": 15.02, "CCSD(T)": 14.97}, {"member": "e⁻ + MoO2Cl(OMe) → MoOCl(OMe)⁺ + O + 2 e⁻ (X = OMe, methoxo)", "ωB97M-V": 14.34, "PBE0-D3(BJ)": 14.31, "r²SCAN-D4": 14.6, "B2GP-PLYP-D3(BJ)": 14.6, "CCSD(T)": 14.56}, {"member": "e⁻ + MoO2Cl(OEt) → MoOCl(OEt)⁺ + O + 2 e⁻ (X = OEt, ethoxo)", "ωB97M-V": 14.22, "PBE0-D3(BJ)": 14.18, "r²SCAN-D4": 14.46, "B2GP-PLYP-D3(BJ)": 14.47, "CCSD(T)": 14.43}, {"member": "e⁻ + MoO2Cl(OiPr) → MoOCl(OiPr)⁺ + O + 2 e⁻ (X = OiPr, isopropoxo)", "ωB97M-V": 14.14, "PBE0-D3(BJ)": 14.09, "r²SCAN-D4": 14.37, "B2GP-PLYP-D3(BJ)": 14.38}, {"member": "e⁻ + MoO2Cl(OtBu) → MoOCl(OtBu)⁺ + O + 2 e⁻ (X = OtBu, tert-butoxo)", "ωB97M-V": 14.06, "PBE0-D3(BJ)": 14.01, "r²SCAN-D4": 14.28, "B2GP-PLYP-D3(BJ)": 14.29}], "agreement": {"margin": 0.05, "all methods": {"on_each_member's_sign": {"agree": 15, "disagree": 0}, "on_each_pair's_order": {"agree": 90, "disagree": 5, "too_close_to_tell": 10}}, "PBE0-D3(BJ) against ωB97M-V": {"on_each_member's_sign": {"agree": 15, "disagree": 0}, "on_each_pair's_order": {"agree": 101, "disagree": 0, "too_close_to_tell": 4}, "mean_difference": -0.0393, "mean_absolute_difference_as_percent_of_the_mean_size": 0.3, "mean_absolute_difference_in_changes_between_members_as_percent_of_their_mean_size": 4.1}, "r²SCAN-D4 against ωB97M-V": {"on_each_member's_sign": {"agree": 15, "disagree": 0}, "on_each_pair's_order": {"agree": 98, "disagree": 3, "too_close_to_tell": 4}, "mean_difference": 0.281, "mean_absolute_difference_as_percent_of_the_mean_size": 2.0, "mean_absolute_difference_in_changes_between_members_as_percent_of_their_mean_size": 12.9}, "B2GP-PLYP-D3(BJ) against ωB97M-V": {"on_each_member's_sign": {"agree": 15, "disagree": 0}, "on_each_pair's_order": {"agree": 92, "disagree": 4, "too_close_to_tell": 9}, "mean_difference": 0.377, "mean_absolute_difference_as_percent_of_the_mean_size": 2.6, "mean_absolute_difference_in_changes_between_members_as_percent_of_their_mean_size": 29.3}, "CCSD(T) against ωB97M-V": {"on_each_member's_sign": {"agree": 11, "disagree": 0}, "on_each_pair's_order": {"agree": 47, "disagree": 3, "too_close_to_tell": 5}, "mean_difference": 0.27, "mean_absolute_difference_as_percent_of_the_mean_size": 1.9, "mean_absolute_difference_in_changes_between_members_as_percent_of_their_mean_size": 18.1}}}, {"quantity": "the threshold at 0 K of dissociative attachment, with the electron on what remains, in eV", "methods_and_checks": ["A threshold is the least energy that an electron has to bring for the parts at rest, with no barrier or resonance calculated, and a negative one means that the step gives out energy. Single points in PySCF, in a triple-zeta basis with diffuse functions (quadruple zeta for CCSD(T)), on ωB97X-D3(BJ) structures, with a shared spin–orbit shift and, unless the value is vertical, zero-point energy. A member may never have been made. Each ion has the lowest form that any start reached. Other isomers weren't searched for, and may lie lower. Thresholds of attachment aren't checked against measurements."], "members": [{"member": "e⁻ + MoO2HCl → Mo(O)HCl⁻ + O (X = H)", "note": "ωB97M-V is 0.42 eV from CCSD(T) for this value, so the main value is unsure. CCSD(T) is unsure, since its triples move it by 0.72 eV for this value.", "ωB97M-V": 4.23, "PBE0-D3(BJ)": 4.49, "r²SCAN-D4": 5.02, "B2GP-PLYP-D3(BJ)": 4.92, "CCSD(T)": 4.66}, {"member": "e⁻ + MoO2MeCl → Mo(O)MeCl⁻ + O (X = Me)", "note": "ωB97M-V is 0.39 eV from CCSD(T) for this value, so the main value is unsure. CCSD(T) is unsure, since its triples move it by 0.71 eV for this value.", "ωB97M-V": 4.51, "PBE0-D3(BJ)": 4.79, "r²SCAN-D4": 5.33, "B2GP-PLYP-D3(BJ)": 5.18, "CCSD(T)": 4.9}, {"member": "e⁻ + MoO2EtCl → Mo(O)EtCl⁻ (rearranged) + O (X = Et)", "note": "Mo(O)EtCl⁻ has 1 stretched or broken C–H bond (2.64 Å). So this value isn't comparable with an intact ion's. ωB97M-V is 0.37 eV from CCSD(T) for this value, so the main value is unsure. CCSD(T) is unsure, since its triples move it by 0.60 eV for this value.", "ωB97M-V": 3.74, "PBE0-D3(BJ)": 3.91, "r²SCAN-D4": 4.31, "B2GP-PLYP-D3(BJ)": 4.34, "CCSD(T)": 4.1}, {"member": "e⁻ + MoO2FCl → MoOFCl⁻ + O (X = F)", "note": "ωB97M-V is 0.42 eV from CCSD(T) for this value, so the main value is unsure. CCSD(T) is unsure, since its triples move it by 0.79 eV for this value.", "ωB97M-V": 3.92, "PBE0-D3(BJ)": 4.22, "r²SCAN-D4": 4.8, "B2GP-PLYP-D3(BJ)": 4.63, "CCSD(T)": 4.34}, {"member": "e⁻ + MoO2ClBr → MoOClBr⁻ + O (X = Br)", "note": "ωB97M-V is 0.49 eV from CCSD(T) for this value, so the main value is unsure. CCSD(T) is unsure, since its triples move it by 0.84 eV for this value.", "ωB97M-V": 3.47, "PBE0-D3(BJ)": 3.84, "r²SCAN-D4": 4.46, "B2GP-PLYP-D3(BJ)": 4.31, "CCSD(T)": 3.96}, {"member": "e⁻ + MoO2ClI → MoOClI⁻ + O (X = I)", "note": "ωB97M-V is 0.53 eV from CCSD(T) for this value, so the main value is unsure. CCSD(T) is unsure, since its triples move it by 0.85 eV for this value.", "ωB97M-V": 3.35, "PBE0-D3(BJ)": 3.74, "r²SCAN-D4": 4.36, "B2GP-PLYP-D3(BJ)": 4.25, "CCSD(T)": 3.89}, {"member": "e⁻ + MoO2Cl(NH2) → MoOCl(NH2)⁻ + O (X = NH2, amido)", "note": "ωB97M-V is 0.36 eV from CCSD(T) for this value, so the main value is unsure. CCSD(T) is unsure, since its triples move it by 0.74 eV for this value.", "ωB97M-V": 4.6, "PBE0-D3(BJ)": 4.89, "r²SCAN-D4": 5.42, "B2GP-PLYP-D3(BJ)": 5.26, "CCSD(T)": 4.96}, {"member": "e⁻ + MoO2Cl(NMe2) → MoOCl(NMe2)⁻ + O (X = NMe2, dimethylamido)", "note": "ωB97M-V is 0.43 eV from CCSD(T) for this value, so the main value is unsure. CCSD(T) is unsure, since its triples move it by 0.77 eV for this value.", "ωB97M-V": 4.83, "PBE0-D3(BJ)": 5.12, "r²SCAN-D4": 5.65, "B2GP-PLYP-D3(BJ)": 5.57, "CCSD(T)": 5.26}, {"member": "e⁻ + MoO2Cl(NEtMe) → MoOCl(NEtMe)⁻ + O (X = NEtMe, ethylmethylamido)", "ωB97M-V": 4.85, "PBE0-D3(BJ)": 5.15, "r²SCAN-D4": 5.66, "B2GP-PLYP-D3(BJ)": 5.62}, {"member": "e⁻ + MoO2Cl(NEt2) → MoOCl(NEt2)⁻ + O (X = NEt2, diethylamido)", "ωB97M-V": 4.86, "PBE0-D3(BJ)": 5.15, "r²SCAN-D4": 5.67, "B2GP-PLYP-D3(BJ)": 5.63}, {"member": "e⁻ + MoO2Cl(OH) → MoOCl(OH)⁻ + O (X = OH, hydroxo)", "note": "ωB97M-V is 0.37 eV from CCSD(T) for this value, so the main value is unsure. CCSD(T) is unsure, since its triples move it by 0.74 eV for this value.", "ωB97M-V": 4.29, "PBE0-D3(BJ)": 4.57, "r²SCAN-D4": 5.12, "B2GP-PLYP-D3(BJ)": 4.96, "CCSD(T)": 4.66}, {"member": "e⁻ + MoO2Cl(OMe) → MoOCl(OMe)⁻ + O (X = OMe, methoxo)", "note": "ωB97M-V is 0.42 eV from CCSD(T) for this value, so the main value is unsure. CCSD(T) is unsure, since its triples move it by 0.78 eV for this value.", "ωB97M-V": 4.44, "PBE0-D3(BJ)": 4.74, "r²SCAN-D4": 5.3, "B2GP-PLYP-D3(BJ)": 5.17, "CCSD(T)": 4.86}, {"member": "e⁻ + MoO2Cl(OEt) → MoOCl(OEt)⁻ + O (X = OEt, ethoxo)", "note": "ωB97M-V is 0.41 eV from CCSD(T) for this value, so the main value is unsure. CCSD(T) is unsure, since its triples move it by 0.78 eV for this value.", "ωB97M-V": 4.45, "PBE0-D3(BJ)": 4.74, "r²SCAN-D4": 5.3, "B2GP-PLYP-D3(BJ)": 5.17, "CCSD(T)": 4.86}, {"member": "e⁻ + MoO2Cl(OiPr) → MoOCl(OiPr)⁻ + O (X = OiPr, isopropoxo)", "ωB97M-V": 4.46, "PBE0-D3(BJ)": 4.76, "r²SCAN-D4": 5.32, "B2GP-PLYP-D3(BJ)": 5.2}, {"member": "e⁻ + MoO2Cl(OtBu) → MoOCl(OtBu)⁻ + O (X = OtBu, tert-butoxo)", "note": "ωB97M-V lies 0.30 eV outside the other functionals' range for this value, so the main value is unsure. In smaller compounds of transition metals where it did so, CCSD(T) usually lay towards the others.", "ωB97M-V": 4.47, "PBE0-D3(BJ)": 4.77, "r²SCAN-D4": 5.33, "B2GP-PLYP-D3(BJ)": 5.22}], "agreement": {"margin": 0.05, "all methods": {"on_each_member's_sign": {"agree": 15, "disagree": 0}, "on_each_pair's_order": {"agree": 88, "disagree": 1, "too_close_to_tell": 16}}, "PBE0-D3(BJ) against ωB97M-V": {"on_each_member's_sign": {"agree": 15, "disagree": 0}, "on_each_pair's_order": {"agree": 92, "disagree": 0, "too_close_to_tell": 13}, "mean_difference": 0.294, "mean_absolute_difference_as_percent_of_the_mean_size": 6.8, "mean_absolute_difference_in_changes_between_members_as_percent_of_their_mean_size": 8.6}, "r²SCAN-D4 against ωB97M-V": {"on_each_member's_sign": {"agree": 15, "disagree": 0}, "on_each_pair's_order": {"agree": 90, "disagree": 1, "too_close_to_tell": 14}, "mean_difference": 0.839, "mean_absolute_difference_as_percent_of_the_mean_size": 19.5, "mean_absolute_difference_in_changes_between_members_as_percent_of_their_mean_size": 17.9}, "B2GP-PLYP-D3(BJ) against ωB97M-V": {"on_each_member's_sign": {"agree": 15, "disagree": 0}, "on_each_pair's_order": {"agree": 89, "disagree": 0, "too_close_to_tell": 16}, "mean_difference": 0.731, "mean_absolute_difference_as_percent_of_the_mean_size": 17.0, "mean_absolute_difference_in_changes_between_members_as_percent_of_their_mean_size": 15.4}, "CCSD(T) against ωB97M-V": {"on_each_member's_sign": {"agree": 11, "disagree": 0}, "on_each_pair's_order": {"agree": 51, "disagree": 0, "too_close_to_tell": 4}, "mean_difference": 0.42, "mean_absolute_difference_as_percent_of_the_mean_size": 10.1, "mean_absolute_difference_in_changes_between_members_as_percent_of_their_mean_size": 10.9}}}]}